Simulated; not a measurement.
{"subject": "In₂O₃ with Lu on 3.12% of the In sites (9.5×10²⁰ cm⁻³)", "series": ["Dopants on 3.12% of the In sites of In₂O₃ (9.5×10²⁰ cm⁻³)", "Lu on In in In₂O₃"], "host": {"name": "In₂O₃", "space_group": "Ia-3", "conventional_vectors_ang": {"a": [0.0, 0.0, -10.157], "b": [0.0, 10.157, 0.0], "c": [10.157, 0.0, 0.0]}, "about": "Its lattice was relaxed beforehand in our DFT code, with r²SCAN.", "conduction_edge_at": "Γ", "valence_edge_at": "0.19 of the way from Γ to H"}, "cell": {"about": "One neutral dopant in a periodic cell with the undoped lattice, so the dopants form an ordered array, all of them substitutional, with no pairs, clusters or compensating defects. It doesn't show whether so much can be dissolved, or how much of it would be active in a real sample. In particular, one neutral dopant can't form a negative DX centre by taking another's electron.", "formula": "In31O48Lu", "nearest_dopants_apart_ang": 10.2, "vectors_ang": [[10.157, 0.0, 0.0], [0.0, 10.157, 0.0], [0.0, 0.0, 10.157]]}, "structure": {"method": "r²SCAN in VASP 6.6.1 (our patched build), on a k-mesh of 3×3×3, through Γ, with our own optimiser. PBEsol first relaxed 12 starts with no symmetry in a cell of 80 atoms: the dopant on each of the 2 distinct sites, and on the best one or two, with its neighbours moved out or in, with a bond broken in either of two ways, and shaken. r²SCAN then relaxed the lowest few there, each with the symmetry that it nearly had, and the best once more with no symmetry and a bond stretched. A form with less symmetry is taken only if it's lower by about 0.03 eV. In r²SCAN, a dopant whose valence differs from the replaced atom's began with a moment, and unless one is given lost it, or was lower without it. A hybrid's own relaxation, which wasn't run, might trap a carrier that this leaves free.", "site": "In 24d, beside 6 O", "point_group": "2", "keeps_the_site's_symmetry": true, "dopant's_move_ang": 0.0, "bonds_ang": ["O 2.154", "O 2.154", "O 2.197", "O 2.197", "O 2.255", "O 2.255"], "the_replaced_atom's_bonds_ang": ["O 2.135", "O 2.135", "O 2.205", "O 2.205", "O 2.228", "O 2.228"], "atoms_near_the_dopant_ang": ["Lu 0.000 0.000 0.000", "O -1.562 -0.973 -1.120", "O -1.562 0.972 1.120", "O 0.771 -1.336 1.564", "O 0.771 1.336 -1.564", "O 1.226 -1.451 -1.215", "O 1.226 1.451 1.215", "In 2.196 0.007 2.544", "In 2.196 -0.008 -2.544", "In 2.199 -2.547 0.337", "In 2.199 2.547 -0.337", "In -0.349 -2.206 -2.548", "In -0.349 2.206 2.549", "O 3.526 0.967 -1.114", "O 3.526 -0.967 1.114", "In -2.895 -0.009 -2.542", "In -2.895 0.009 2.542", "In -0.340 -2.879 2.540", "In -0.340 2.879 -2.540", "In -2.891 -2.540 -0.347", "In -2.891 2.540 0.347", "O -1.462 -1.338 3.502", "O -1.462 1.337 -3.502", "O 0.850 0.970 3.966", "O 0.850 -0.971 -3.966"], "other_forms": [{"energy_over_it_eV": 0.08, "site": "In 8b, beside 6 O", "point_group": "-3", "keeps_the_site's_symmetry": true, "dopant's_move_ang": 0.0, "bonds_ang": ["O 2.202", "O 2.202", "O 2.202", "O 2.202", "O 2.202", "O 2.202"]}], "notes": ["Another site or form lies close, and the other methods might prefer it."]}, "lattice_strain": {"method": "r²SCAN in VASP 6.6.1 (our patched build): the doped cell's stress, less the undoped cell's and corrected for the plane waves' cutoff and the forces left on its atoms, over the host's stiffness. This is the strain that would free the cell, to first order, averaged over the dopant's orientations. It includes the free carriers' own effect. The bands below are at the undoped lattice, and the gap's further change is the undoped host's under this strain, in r²SCAN.", "known_error": "Against measured lattices, for 17 dopants in Si, Ge, diamond, GaAs, GaSb and two oxides, the median error in the strain over the dopants' density was 0.25 Å³, or 9%, with every sign right, which passed our check. In those oxides, Nb's in SrTiO₃ was 1% too large, and Sn's in In₂O₃ 37% too small. It has no layered host.", "mean_linear_strain_percent": 0.042, "linear_strain_over_the_dopants'_density_ang3": 0.44, "gap's_further_change_eV": -0.007}, "bands": {"method": "Each method is a self-consistent run in VASP 6.6.1 (our patched build) on the structure above, with a Gaussian smearing of 0.08 eV and no spin–orbit coupling. Our own script unfolds its orbitals by projecting them on the host's Bloch states. A doped cell's band edge is where most of the weight of the host's edge state has gone, so the dopant's own states may lie in the gap beyond it. Where the dopant splits degenerate states, an edge or valley is the mean of those that fold onto one k-point of the cell. Changes are from the same cell with no dopant, and an edge's own shift is against the mean potential at the cores of the host's atoms beyond the dopant's neighbours. A share on an atom is that of the weight within all the atoms' spheres. Carriers count as free where over half of their orbital (or 35%, if that gives a whole number of them) lies on the host's few states nearest the edge, or nearly all on its nearest dozen, and the edge itself holds some. Two filled orbitals that share one such state evenly count as one. The plane waves reach 430 eV, with the PAW files In_d_GW, Lu_3 and O_GW. The array folds host states near the conduction edge onto each other, and the dopant's self-consistent potential mixes them. The scattering potential is the root-mean-square matrix element between those that first become nearly level, about 1.21 eV from the edge and 0.62 Å⁻¹ apart, times the cell's volume. Where a second band is nearly level at the same wavevector, the mean includes the element with it too, which may be zero by symmetry. In the Born approximation the rate of scattering between them goes as its square. It isn't a mobility, and says nothing of scattering between other states. It's left out where the dopant mixes them strongly with further levels.", "known_error": "For 11 isovalent dopants in tetrahedral hosts and In₂O₃, HSE06's change of gap, with the lattice free, always had the measured sign, and a median error of 0.02 eV, or 18% (15 to 34% in the meta-GGAs). It missed our check on the differences between one host's dopants. In our tests on F in ZnO and Al in Si, a cutoff of 620 eV with finer grids moved the meta-GGAs' change of gap, Fermi level and mass by at most 1%. For Al in 54 atoms of Si, a finer k-mesh moved HSE06's by 3%, 1% and under 1%. The array's shape matters. For 147 dopants in two shapes of cell, scaled to one concentration, r²SCAN's change of gap differed by a median of 0.012 eV (28% of it), and for one in ten by over 0.04 eV, or more than its own size. ", "HSE06, a screened hybrid": {"k_mesh": "2×2×2, shifted off Γ", "spin": "It was run without spin.", "outcome": "It gives no free carriers.", "undoped_gap_eV": 2.587, "gap_change_eV": 0.094, "conduction_edge": {"shift_eV": 0.084, "weight_kept_percent": 98, "on_the_dopant_percent": 1.0}, "valence_edge": {"shift_eV": -0.01, "weight_kept_percent": 97, "on_the_dopant_percent": 0.1}, "gap_between_the_cell's_filled_and_empty_bands_at_the_k_points_run_eV": 2.669, "conduction_band_at_the_level_that_one_electron_for_each_dopant_would_reach": {"slope_over_the_undoped_band's": 0.98, "with_only_the_seven_nearest_put_down_to_the_array": 0.98, "with_the_array's_own_slowing": 0.98, "weight_kept_percent": 98, "on_the_dopant_percent": 0.6, "mostly_in_its_shell": "s", "on_the_replaced_atom_when_undoped_percent": 1.6}, "scattering_potential_for_electrons_eV_ang3": 47.0}, "r²SCAN, a meta-GGA": {"k_mesh": "3×3×3, through Γ", "spin": "It was run without spin.", "outcome": "It gives no free carriers.", "undoped_gap_eV": 1.647, "gap_change_eV": 0.095, "conduction_edge": {"shift_eV": 0.084, "weight_kept_percent": 98, "on_the_dopant_percent": 0.9}, "valence_edge": {"shift_eV": -0.011, "weight_kept_percent": 97, "on_the_dopant_percent": 0.1}, "gap_between_the_cell's_filled_and_empty_bands_at_the_k_points_run_eV": 1.73, "conduction_band_at_the_level_that_one_electron_for_each_dopant_would_reach": {"slope_over_the_undoped_band's": 0.98, "with_only_the_seven_nearest_put_down_to_the_array": 0.98, "with_the_array's_own_slowing": 0.98, "weight_kept_percent": 98, "on_the_dopant_percent": 0.6, "mostly_in_its_shell": "s", "on_the_replaced_atom_when_undoped_percent": 1.7}, "scattering_potential_for_electrons_eV_ang3": 44.0}, "TASK, a meta-GGA made for band gaps": {"k_mesh": "3×3×3, through Γ", "spin": "It was run without spin.", "outcome": "It gives no free carriers.", "undoped_gap_eV": 2.672, "gap_change_eV": 0.096, "conduction_edge": {"shift_eV": 0.084, "weight_kept_percent": 98, "on_the_dopant_percent": 0.8}, "valence_edge": {"shift_eV": -0.012, "weight_kept_percent": 97, "on_the_dopant_percent": 0.1}, "gap_between_the_cell's_filled_and_empty_bands_at_the_k_points_run_eV": 2.757, "conduction_band_at_the_level_that_one_electron_for_each_dopant_would_reach": {"slope_over_the_undoped_band's": 0.98, "with_only_the_seven_nearest_put_down_to_the_array": 0.98, "with_the_array's_own_slowing": 0.97, "weight_kept_percent": 98, "on_the_dopant_percent": 0.5, "mostly_in_its_shell": "s", "on_the_replaced_atom_when_undoped_percent": 1.7}, "scattering_potential_for_electrons_eV_ang3": 54.0}, "LAK, a meta-GGA made for gaps and bonding": {"k_mesh": "3×3×3, through Γ", "spin": "It was run without spin.", "outcome": "It gives no free carriers.", "undoped_gap_eV": 1.913, "gap_change_eV": 0.091, "conduction_edge": {"shift_eV": 0.08, "weight_kept_percent": 98, "on_the_dopant_percent": 1.0}, "valence_edge": {"shift_eV": -0.011, "weight_kept_percent": 97, "on_the_dopant_percent": 0.1}, "gap_between_the_cell's_filled_and_empty_bands_at_the_k_points_run_eV": 1.993, "conduction_band_at_the_level_that_one_electron_for_each_dopant_would_reach": {"slope_over_the_undoped_band's": 0.98, "with_only_the_seven_nearest_put_down_to_the_array": 0.98, "with_the_array's_own_slowing": 0.98, "weight_kept_percent": 98, "on_the_dopant_percent": 0.6, "mostly_in_its_shell": "s", "on_the_replaced_atom_when_undoped_percent": 1.7}, "scattering_potential_for_electrons_eV_ang3": 44.0}, "agreement": "The methods agree on the number of free carriers. At the undoped lattice the gap widens in HSE06, r²SCAN, TASK and LAK."}, "run_times": ["PBEsol relaxation of a doped cell in VASP, 12 runs (80 atoms): 392 to 1,135 s each on 8 vCPUs (AMD EPYC, Intel Xeon).", "r²SCAN relaxation of a doped cell in VASP, 3 runs (80 atoms): 1,138 to 4,070 s each on 32 vCPUs (Intel Xeon).", "r²SCAN bands of the doped cell in VASP (80 atoms): 1,790 s on 32 vCPUs (AMD EPYC).", "r²SCAN bands of the undoped cell in VASP (80 atoms): 659 s on 32 vCPUs (AMD EPYC).", "TASK bands of the doped cell in VASP (80 atoms): 2,585 s on 32 vCPUs (Intel Xeon).", "the undoped cell's bands in VASP, with no result: 1,878 s on 32 vCPUs (Intel Xeon).", "TASK bands of the undoped cell in VASP (80 atoms): 966 s on 32 vCPUs (AMD EPYC).", "LAK bands of the doped cell in VASP (80 atoms): 1,383 s on 32 vCPUs (AMD EPYC).", "LAK bands of the undoped cell in VASP (80 atoms): 661 s on 32 vCPUs (Intel Xeon).", "HSE06 bands of the doped cell in VASP (80 atoms): 6,037 s on 32 vCPUs (AMD EPYC).", "HSE06 bands of the undoped cell in VASP (80 atoms): 4,072 s on 32 vCPUs (AMD EPYC).", "r²SCAN stress of the doped cell in VASP (80 atoms): 1,618 s on 32 vCPUs (AMD EPYC).", "r²SCAN stress of the undoped cell in VASP (80 atoms): 1,470 s on 16 vCPUs (AMD EPYC)."]}